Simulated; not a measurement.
{"formula": "Ba5V5O14", "space_group": "P-3m1", "property": "surface energy and band edges", "of": {"face": "(1 0 -1 0)", "terminations": ["Ba2VO2, with O at 0.15 Å beneath it as cut", "Ba2VO2, with O at 0.16 Å beneath it as cut"]}, "method": {"name": "r²SCAN on a slab", "program": "dft", "known_error": "Magnets with a gap are untested, and on ten faces of other crystals ionisation energies were on average 0.8 eV too low in r²SCAN and 0.4 eV off in HSE06, and up to 1.7 and 1.1 too low."}, "notes": ["The slab was started in the crystal's magnetic order, and no other was tried at the face.", "The moments are sizes, for each element's outermost atoms, however deep those lie. Each is within a sphere whose radius is about 0.4 of its atom's shortest bond, so a change in that bond at the face changes the value by that alone.", "The cut breaks 23.0 Ba–O (2.64 to 3.34 Å) and 2.9 V–O (1.76 to 1.77 Å) bonds per nm², for the two new faces together.", "The slab's two sides differ, so its energy and stress are their means, and any pair of numbers is in the order of the terminations.", "The slab's atoms weren't shaken in DFT, so any distortion that orders the orbitals at the face may have been missed. In our tests with a U on six faces whose ions have a choice of orbitals, shaking lowered two surface energies, by 12 and 23%.", "The slab is bare and stoichiometric. A learned potential (PET-OMat) chose its cut and starting positions, from which r²SCAN relaxed it, with its middle held. A reconstruction may have been missed.", "The remaining notes are on the crystal's structure and ground state.", "r²SCAN can choose the wrong magnetic order, or give one to a crystal that really has none."], "caution": "Some of these results are doubtful; see the notes after them.", "values": {"mean_surface_energy_J_per_m2": 0.92, "ionisation_energy_eV": [2.14, 2.13], "electron_affinity_eV": [1.9, 1.89], "mean_tensile_surface_stress_averaged_over_directions_N_per_m": 0.8, "outer_atoms_move_out_from_slab_middle_A": [{"V": -0.25, "O": -0.28, "Ba": {"least": -0.17, "greatest": -0.02}}, {"O": -0.3, "Ba": {"least": -0.16, "greatest": -0.01}, "V": -0.25}], "moment_within_spheres_of_topmost_atoms_μB": [{"V": 1.01}, {"V": 1.06}], "their_moment_within_spheres_in_the_crystal_μB": [{"V": 0.33}, {"V": 0.4}]}, "structure": {"cell": {"a": 5.78, "c": 12.003}, "sites": [["Ba", "1a", 0, 0, 0], ["Ba", "2d", "1/3", "2/3", 0.237], ["Ba", "2d", "1/3", "2/3", 0.571], ["V", "1b", 0, 0, 0.5], ["V", "2c", 0, 0, 0.2901], ["V", "2d", "1/3", "2/3", 0.8669], ["O", "2d", "1/3", "2/3", 0.0078], ["O", "6i", 0.1527, 0.8473, 0.397], ["O", "6i", 0.1691, 0.8309, 0.8131]], "relaxed_in": "r²SCAN", "starting_structure": "a calculated one from the Materials Project", "slab": {"atoms": 240, "thickness_A": 25.0, "surface_cell": {"a": 11.57, "b": 13.34, "gamma": 115.9}}}, "ground_state": {"method": "r²SCAN", "program": "dft", "energy_above_hull_meV_per_atom": 0, "magnetic_order": "ferrimagnetic"}, "notes_on_the_results": {"notes": ["A calculation of the band edges in HSE06 failed.", "In r²SCAN+U (U = 1 eV on V) the crystal has a gap of 0.37 eV. Here it's relaxed and cut without the U, which our slabs keep only for closed shells, or for magnets with a clear gap. The slab's d or f electrons may still have settled in other orbitals than the crystal's, which isn't checked directly.", "Another cut of this face gives 0.94 J/m², as the mean of its two sides.", "The remaining notes are on the crystal's structure and ground state.", "Learned potentials relaxed some other structures of this formula and put them higher, and DFT didn't calculate them, so one may still be lower.", "A distortion to a lower symmetry strains the crystal by up to 0.3% and shifts atoms by up to 0.03 Å, which is averaged out in the structure that is given.", "Without a U, the gap in r²SCAN of a compound with moments on an open d shell can be several times too narrow."]}, "run_times": {"this_property": ["The learned potential PET-OMat, first guess at the structure, which DFT may not use (48 atoms): 16 s on 4 vCPUs (AMD EPYC).", "The learned potential PET-OMat, screening and relaxations of candidate slabs, 6 runs: from 9 s (at most 96 atoms) to 9.0 min (at most 200 atoms, 5 faces) on 16 vCPUs, summing to 25 min.", "r²SCAN single point, 27 runs (spin-polarised): from 23 min (48 atoms, 360 k-points) to 17 h (240 atoms, 25 k-points, cell with vacuum) on 32 vCPUs, summing to 80 h.", "r²SCAN single point, 10 runs (spin-polarised): from 3.7 min (48 atoms, 60 k-points) to 87 min (144 atoms, 4 k-points, cell with vacuum) on 16 vCPUs, summing to 3.5 h.", "r²SCAN relaxation in a fixed cell, 6 runs (spin-polarised, cell with vacuum): from 75 min (96 atoms, 8 k-points, 12 steps) to 5.0 h (96 atoms, 21 k-points, 9 steps) on 16 vCPUs, summing to 18 h.", "r²SCAN relaxation in a fixed cell, 9 runs (spin-polarised, cell with vacuum): from 5.0 h (240 atoms, 4 k-points, 6 steps) to 15 h (144 atoms, 4 k-points, 13 steps) on 32 vCPUs, summing to 80 h.", "r²SCAN single point with band energies, 3 runs (spin-polarised, cell with vacuum): from 3.9 h (240 atoms, 9 k-points, bands at 14 k-points) to 6.6 h (240 atoms, 25 k-points, bands at 14 k-points) on 32 vCPUs, summing to 17 h.", "r²SCAN single point with band energies (24 atoms, 24 k-points, bands at 1 k-point, spin-polarised): 1.8 min on 4 vCPUs (Intel Xeon).", "r²SCAN single point with band energies (24 atoms, 50 k-points, bands at 1 k-point, spin-polarised): 63 s on 16 vCPUs (Intel Xeon).", "HSE06 single point with band energies, 2 runs (24 atoms, 24 k-points, bands at 3 k-points, spin-polarised): 4.2 to 30 min each on 16 vCPUs.", "PBEsol+U single point, 2 runs (24 atoms, 9 k-points, spin-polarised): 29 s to 4.6 min each on 4 vCPUs (Intel Xeon).", "PBEsol+U search for the lowest filling of the orbitals (24 atoms, 9 k-points, spin-polarised, light settings): 6.4 min on 4 vCPUs (Intel Xeon).", "HSE06 single point, with its SCF unconverged, 5 runs (spin-polarised, cell with vacuum): from 45 min to 92 min (both of those: 144 atoms, 4 k-points) on 32 vCPUs, summing to 5.5 h.", "HSE06 single point (96 atoms, 8 k-points, spin-polarised, cell with vacuum): 16 h on 32 vCPUs (AMD EPYC).", "r²SCAN single point, with its SCF unconverged, 4 runs (spin-polarised, cell with vacuum): from 58 min (144 atoms, 15 k-points) to 5.6 h (240 atoms, 9 k-points) on 32 vCPUs (AMD EPYC), summing to 8.9 h.", "r²SCAN single point, with its SCF unconverged (96 atoms, 15 k-points, spin-polarised, cell with vacuum): 50 min on 16 vCPUs (Intel Xeon).", "r²SCAN single point, out of memory, 4 runs (spin-polarised, cell with vacuum): from 3 s (96 atoms, 60 k-points) to 6 s (144 atoms, 15 k-points) on 32 vCPUs (Intel Xeon), summing to 16 s.", "r²SCAN relaxation in a fixed cell, with its SCF unconverged, 3 runs (spin-polarised, cell with vacuum): from 33 min (96 atoms, 8 k-points) to 82 min (144 atoms, 4 k-points) on 16 vCPUs (AMD EPYC), summing to 2.7 h.", "r²SCAN relaxation in a fixed cell, with its SCF unconverged (144 atoms, 12 k-points, spin-polarised, cell with vacuum, 3 steps): 4.6 h on 32 vCPUs (AMD EPYC).", "HSE06 single point, out of memory, 4 runs (spin-polarised, cell with vacuum): from 53 s (96 atoms, 8 k-points) to 3.3 min (144 atoms, 4 k-points) on 16 vCPUs, summing to 6.7 min.", "r²SCAN relaxation in a fixed cell, out of memory (144 atoms, 12 k-points, spin-polarised, cell with vacuum): 16 s on 32 vCPUs (Intel Xeon).", "Together these used 7206 vCPU-hours.", "These runs were for 7 cuts of its faces together."]}}